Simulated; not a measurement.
{"formula": "HgCd2S3", "space_group": "Cc", "property": "point defect", "of": {"defect": "S vacancy", "site": ["S", "4a", 0.3729, 0.4159, 0.123]}, "method": {"name": "r²SCAN+rVV10 supercell at one k-point, searched from several starting structures in PBEsol, corrected for its size, and set against HSE06's band edges", "program": "VASP 6.6.1, with our DFT code for the band edges and the permittivity, and pydefect 0.10.1 for the correction", "known_error": "Seven anion vacancies' levels were 0.6 eV from measured ones on average; formation energies were 0.5 eV off for Schottky and Frenkel pairs, nearly all in halides, and a like calculation of neutral oxygen vacancies was 0.8 eV off."}, "notes": ["Only the nearest neighbours are listed, so longer bonds may be left out.", "The remaining notes are on the crystal's structure and ground state.", "Without spin–orbit coupling, a narrow gap in r²SCAN+rVV10 of a compound of Sb, Te, Hg or Tl can be too wide as well as too narrow."], "caution": "Some of these results are doubtful; see the notes after them.", "values": {"host_band_gap_eV": 1.52, "stable_charges": [2, 0], "further_charges_may_be_stable": true, "transition_levels": [{"charges": "+2/0", "above_valence_band_eV": 0.83, "below_conduction_band_eV": 0.69}], "formation_energy_with_fermi_level_at_valence_band_top_eV": {"+2": -0.2, "0": 1.46}, "formation_energy_with_fermi_level_in_mid_gap_eV": 1.32, "growth_for_these_energies": {"favours_the_defect": "most", "chemical_potentials_from_elements_at_0_K_eV": {"S": -0.48}, "in_equilibrium_with": ["the phases into which the crystal would decompose, in its place", "elemental Hg", "solid CdS from the Materials Project"]}, "opposite_growth": {"chemical_potentials_from_elements_at_0_K_eV": {"S": 0.0}, "in_equilibrium_with": ["the phases into which the crystal would decompose, in its place", "elemental S"], "adds_to_formation_energy_eV": 0.48}}, "structure": {"cell": {"a": 7.182, "b": 12.436, "c": 7.188, "beta": 109.53}, "sites": [["Hg", "4a", 0, 0.0841, 0], ["Cd", "4a", 0.0001, 0.25, 0.5002], ["Cd", "4a", 0.4985, 0.0829, 0.5002], ["S", "4a", 0.3729, 0.4159, 0.123], ["S", "4a", 0.3739, 0.2483, 0.6266], ["S", "4a", 0.3774, 0.0837, 0.1266]], "relaxed_in": "r²SCAN+rVV10", "starting_structure": "a calculated one from the Alexandria database"}, "ground_state": {"method": "r²SCAN+rVV10", "program": "our DFT code", "energy_above_hull_meV_per_atom": 18, "magnetic_order": "none"}, "notes_on_the_results": {"notes": ["Charges from +2 to 0 were calculated, in a supercell of 48 atoms whose images lie 11.0 Å apart. There, at one mean-value k-point, away from Γ, VASP relaxed ten defect structures with PBEsol, and then, with r²SCAN+rVV10, the best at each charge that the defect held. A relaxation stops, often at its first step in the second functional, once it is predicted to gain under 4 meV more in the first or 8 meV in the second, and that gain is counted. One that runs out of steps may have up to 50 meV left. The size correction (after Kumagai and Oba) uses a static permittivity of 11.8 to 12.6 by axis. Of three sites it is on the one that is lowest at a charge of +2, by 0.24 and 0.25 eV in PBEsol. Its other charges were started only there, and on another site its levels may differ.", "Aligned by the mean electrostatic potential, HSE06's valence-band top lies 0.35 eV below r²SCAN+rVV10's, and its conduction-band bottom 0.28 eV above r²SCAN+rVV10's, whose gap is 0.89 eV with the supercell's settings. These values leave out spin–orbit coupling, which hardly changes the ground state's gap. Unless it is said below, a deep level stays put while those edges move, so its depth changes by that edge's shift.", "The level (+2/0) takes more than one electron at once (negative U), and there the charge +1 lies 0.65 eV higher by a hydrogen-like estimate.", "At a charge of +2, its 2 nearest Cd (at first 2.53 Å away) move about 0.6 Å outwards, and its 2 nearest Hg (at first 2.55 Å away) move about 0.6 Å outwards. At a charge of 0, one Hg atom nearby moves 1.2 Å towards the site, and then has 3 S at 2.86 Å and 2 Cd at 2.92 Å.", "These energies put the crystal 18 meV per atom above its competing phases of other formulas, which is within the functional's error, so it is taken as level with them, which narrows the chemical potentials' range or fixes them.", "No run was made at a negative charge, since the search stops where PBEsol shows no level of the defect's own for more electrons, so such a state isn't ruled out.", "With the Fermi level less than 0.10 eV above the valence-band top its energy is below zero, so it would form until it had pushed the Fermi level back."]}, "run_times": {"this_property": ["Our DFT code, r²SCAN single point, 2 runs (12 atoms): 10 s (32 k-points) and 32 s (135 k-points) on 4 vCPUs (AMD EPYC).", "Our DFT code, r²SCAN single point with band energies (12 atoms, 84 k-points, bands at 150 k-points): 22 s on 16 vCPUs (AMD EPYC).", "Our DFT code, r²SCAN single point with band energies, 2 runs (12 atoms): 18 s (4×4×4 k-mesh, bands at 4 k-points) and 33 s (84 k-points, bands at 5 k-points) on 4 vCPUs (AMD EPYC).", "Our DFT code, HSE06 single point (12 atoms, 63 k-points): 2.4 min on 16 vCPUs (AMD EPYC).", "Our DFT code, r²SCAN DFPT Γ-point phonons, permittivity and Born charges with their ground state (12 atoms, 84 k-points, 288-point k-mesh for the density and further k-points of its own for the field's response): 5.0 min on 16 vCPUs (AMD EPYC).", "pydefect, finite-size charge corrections, 8 runs: 2 s each on 4 vCPUs (AMD EPYC), summing to 16 s.", "Its runs, timed or not, include those on the perfect crystal, and any on an element, but not those behind its hull of competing phases."]}}